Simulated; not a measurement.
{"step": "Al(C2H5)Cl2* → Al(C2H5)Cl* + Cl*", "face": "θ-CuAl₂(101)", "about": "Part of a network of reactions for the thermal atomic layer deposition of CuAl2 on itself. The slab was cut from the crystal at rev-vdW-DF2's lattice (a = 6.044, c = 4.870 Å), and is 6.3 Å thick, with its lowest 42% of atoms held and Al and Cu outermost. In rev-vdW-DF2 its surface energy is 20% above that of the lowest face that was tried, (001), at chemical potentials midway between those of the film's equilibria with its two neighbouring solids. In rev-vdW-DF2's tests of this slab with Cl, CO and an adatom, a finer k-mesh than the energies' moved an energy of adsorption by up to 0.03 eV (2.5%), a wider cell (where the site was the same) by 0.01 eV (1.1%), and more held layers by 0.11 eV (10.4%), where the percentages are of those energies' mean size. By rev-vdW-DF2's static energies this ending would take up more Al even at the film's Al-poor limit, so a lone fragment here binds to a face that would probably be partly covered. The film is taken to be this form of the crystal, though it may grow in another, or be amorphous.", "method": "Plane-wave PAW DFT in our DFT code. rev-vdW-DF2 made the structures and vibrations, from starts that learned potentials proposed, and r²SCAN+rVV10, optB88-vdW and RPBE are single points on those structures. optB88-vdW is close kin to rev-vdW-DF2, so their agreement shows little, and RPBE has no dispersion, so it binds large fragments too weakly. A star marks what is adsorbed. Each fragment is alone in its cell on a clean face, where a film that grows is crowded and rough. Energies are electronic, with no zero-point energy unless they say so. The slab is Al48Cu24, with its lowest 30 atoms held, in a cell of 1.41 nm² by 25 Å, with a dipole correction. Its k-mesh is 2×2 shifted for structures and 3×3 shifted for energies, which are extrapolated from a Gaussian smearing of 0.2 eV. Each energy had a search for lower electronic states. rev-vdW-DF2's also tested for a magnet, and the other methods have spin only where it found one. Wavenumbers are with the slab held still, so by the reduced mass the stretch of a bond to one of its atoms is too low, by up to about half where that atom is much the lighter. Reactants and products are each at their lowest found, and apart, from runs that aren't among those timed here. Free molecules and solids were relaxed in rev-vdW-DF2 too, in cells and meshes of their own, and each method has one cutoff for them and the slab. Atoms count as bonded within 1.22 times the sum of their covalent radii plus 0.1 Å, and hollows of different stacking aren't told apart.", "search": "The learned potential PET-MAD began 18 scans and 40 guesses with the bonds half made, and refined the lowest, which it also tried at 24 other places. Another learned potential climbed from 32 copies of the lowest tops. DFT tried 4 of the lowest paths, and a lower one may exist. Moves between sites and conformers are taken to be faster than the step. One calculator jumped between all these structures, which is the likely cause of any warning on its trajectory's energy.", "known_errors": ["Against 15 barriers of small molecules on Ru, Rh, Ir and NiAl, derived from measurements (three are those of functionals that match molecular beams, one of them RPBE), the mean absolute error was 0.41 eV (46% of the mean size) in rev-vdW-DF2, 0.50 (55%) in r²SCAN+rVV10, 0.35 (39%) in optB88-vdW and 0.16 (18%) in RPBE. On average rev-vdW-DF2 put the 7 from the gas 0.56 eV (77%) too low, the 5 splittings on the surface 0.29 eV (31%) too low and the 3 recombinations 0.28 eV (22%) too high. In rev-vdW-DF2, 29 differences between them of over 0.2 eV (0.87 on average) were 58% off, and 86% had the right sign. So rev-vdW-DF2 missed our pass mark (0.2 eV and 25%, with differences under 50% off and 85% right in sign). RPBE met it. Trends between faces are barely tested. No measured case had a halogen, a precursor or a large ligand, or was on Mo or a silicide.", "In all 26 whole reactions that were checked against tabulated enthalpies (of metal halides, carbonyls and RuO₄), all four methods put the way from the gaseous precursor to the film too far uphill, by a mean 1.6 to 1.9 eV a molecule (47% to 57% of the mean size). Their spread doesn't show this error, and how it's shared among the steps is unknown.", "A random 162 steps were searched again on PET-MAD alone, about three times as hard and from another seed. In rev-vdW-DF2 its top was over 0.1 eV lower (about 14% of a typical barrier) in 24, and that much higher in 11. Only 10 of the lower ones were converged saddles that lead to the products, and those were at most 0.5 eV lower.", "As a test of the program alone, VASP made r²SCAN+rVV10 single points on the same structures for 1099 steps of smaller fragments without spin. Its barriers differed from our DFT code's by a mean 0.004 eV (0.6% of their mean size), and by at most 0.03."], "outcome": "The top is a saddle that was converged on DFT's forces, with a negative curvature along its mode. DFT relaxations from its two sides gave the structures before and after it. Those could stop at 0.05 eV/Å, so either may be a shelf and no true minimum.", "top_above_the_reactants_eV": {"rev-vdW-DF2": 0.07, "r²SCAN+rVV10": 0.05, "optB88-vdW": 0.05, "RPBE": 0.04, "range": "0.03 eV, of values near zero (0.02 eV without RPBE)"}, "top_above_the_free_molecule_eV": {"rev-vdW-DF2": -1.43, "r²SCAN+rVV10": -1.67, "optB88-vdW": -1.49, "RPBE": -0.5, "range": "1.17 eV, 92% of their mean size (0.24 eV without RPBE)", "signs": "agree"}, "reaction_energy_eV": {"rev-vdW-DF2": 0.06, "r²SCAN+rVV10": 0.02, "optB88-vdW": 0.09, "RPBE": -0.02, "range": "0.11 eV, of values near zero (0.07 eV without RPBE)", "signs": "too near zero to tell"}, "rates": {"about": "By transition-state theory, at kT/h over the highest in free energy of the top and the two sides, with no tunnelling, diffusion or count of equivalent paths. Where two fragments meet, a constant is per site, and is to be multiplied by both coverages. The adsorbate's atoms vibrate harmonically on a rigid slab, with imaginary modes and those under 50 cm⁻¹ raised to that, which understates the entropy of what is loosely bound.", "°C": [200, 300, 400], "forward": {"rev-vdW-DF2_zero_point_change_to_the_top_eV": -0.01, "rev-vdW-DF2_prefactor_over_the_top_at_300_°C_per_s": "5.9e+12", "log10_rate_constant_per_s": {"rev-vdW-DF2": [12.1, 12.3, 12.3], "r²SCAN+rVV10": [12.4, 12.4, 12.5], "optB88-vdW": [12.3, 12.4, 12.5], "RPBE": [12.5, 12.5, 12.6], "range": [0.4, 0.2, 0.3], "range_without_RPBE": [0.3, 0.1, 0.2]}}, "backward": {"rev-vdW-DF2_zero_point_change_to_the_top_eV": 0.0, "rev-vdW-DF2_prefactor_over_the_top_at_300_°C_per_s": "3.0e+12", "log10_rate_constant_per_s": {"rev-vdW-DF2": [12.4, 12.4, 12.4], "r²SCAN+rVV10": [12.2, 12.3, 12.3], "optB88-vdW": [12.9, 12.8, 12.8], "RPBE": [11.9, 12.0, 12.0], "range": [1.0, 0.8, 0.8], "range_without_RPBE": [0.7, 0.5, 0.5]}}, "from_the_gas": {"about": "Of an ideal gas that is trapped at every collision, and then either leaves or takes this step, on 15 sites a nm².", "collisions_per_site_and_s_at_10_Pa": [7200.0, 6500.0, 6000.0], "log10_chance_per_collision": {"rev-vdW-DF2": [0.0, 0.0, 0.0], "r²SCAN+rVV10": [0.0, 0.0, 0.0], "optB88-vdW": [0.0, 0.0, 0.0], "RPBE": [-0.2, -0.6, -1.0], "range": [0.2, 0.6, 1.0], "range_without_RPBE": [0.0, 0.0, 0.0]}}}, "in_rev-vdW-DF2": {"apart": {"Al(C2H5)Cl2*": "Al to 1 Al and 1 Cu; Cl to 1 Al (×2)", "Al(C2H5)Cl*": "Al to 1 Al and 1 Cu; Cl to 1 Al", "Cl*": "Cl to 1 Al and 1 Cu"}, "along_the_path": {"before": {"eV_against_the_top_on_the_structures_mesh": -0.07, "parting_Al1–Cl9_Å": 2.42, "bonded": "Al to 1 Al and 1 Cu; Cl to 1 Al (×2)"}, "top": {"eV_against_the_top_on_the_structures_mesh": 0.0, "parting_Al1–Cl9_Å": 3.12, "bonded": "Al to 1 Al and 1 Cu; Cl to 1 Al"}, "after": {"eV_against_the_top_on_the_structures_mesh": -0.1, "parting_Al1–Cl9_Å": 4.22, "bonded": "Al to 1 Al and 1 Cu; Cl to 1 Al and 1 Cu; Cl to 1 Al"}}, "at_the_top": {"bonds_to_the_slab_Å": {"Al1–Cu(s)": [2.37], "Al1–Al(s)": [3.15], "Cl9–Al(s)": [2.19]}, "own_bonds_Å": {"Al1–C2": 1.97, "C2–C5": 1.53, "Al1–Cl10": 2.17}, "bader_charge_e": -0.34, "bader_charges_e": {"Al1": 1.99, "C2": -0.66, "C5": 0.03, "Cl9": -0.81, "Cl10": -0.83}, "work_function_eV": {"clean": 4.6, "with_it": 4.78}, "d_band_centre_of_the_bonded_atoms_when_clean_eV": -3.3, "largest_move_of_a_slab_atom_Å": 0.14, "wavenumbers_cm-1": "60i 34 40 41 62 74 90 92 119 216 224 251 280 435 582 601 896 928 993 1158 1208 1358 1387 1435 1450 2907 2913 2951 2969 2973", "structure_Å": "Al1 0.00 0.00 1.98; C2 0.88 0.90 3.48; H3 0.12 1.55 3.95; H4 1.12 0.12 4.22; C5 2.13 1.72 3.12; H6 2.58 2.20 4.00; H7 1.90 2.52 2.39; H8 2.91 1.08 2.67; Cl9 2.33 -2.08 2.01; Cl10 -1.63 -1.33 2.52; Cu(s) 0.26 0.17 -0.37; Al(s) -1.14 2.17 0.00; Al(s) 1.91 -1.56 -0.08"}}, "notes": ["No barrier was sought between the gas and its adsorbed state.", "In optB88-vdW the top lies below the reactants or the products, so the barrier is only the rise to the higher of those."], "run_times": ["a search for a fragment's poses with the learned potential PET-MAD (82 atoms): 543 s on 16 vCPUs (AMD EPYC).", "a search for a step's saddles with the learned potential PET-MAD (82 atoms): 993 s on 16 vCPUs (Intel Xeon).", "rev-vdW-DF2 search for a saddle and its ends in our DFT code, with the learned potential PET-MAD choosing the steps, 2 runs (82 atoms): 697 to 979 s each on 16 vCPUs (Intel Xeon).", "rev-vdW-DF2 relaxation of a slab in our DFT code (72 atoms): 53 s on 16 vCPUs (Intel Xeon).", "rev-vdW-DF2 single point on a slab in our DFT code, with a search for lower electronic states, 3 runs (72 to 82 atoms): 18 to 504 s each on 16 vCPUs (AMD EPYC, Intel Xeon).", "r²SCAN+rVV10 single point on a slab in our DFT code, with a search for lower electronic states, 2 runs (72 to 82 atoms): 192 to 322 s each on 16 vCPUs (Intel Xeon).", "optB88-vdW single point on a slab in our DFT code, with a search for lower electronic states, 2 runs (72 to 82 atoms): 32 to 55 s each on 16 vCPUs (AMD EPYC, Intel Xeon).", "RPBE single point on a slab in our DFT code, with a search for lower electronic states, 2 runs (72 to 82 atoms): 27 to 47 s each on 16 vCPUs (AMD EPYC).", "searches for saddles and their ends with a learned potential, and not DFT (82 atoms): 25 s on one shared H100.", "rev-vdW-DF2 force constants of an adsorbate by finite differences in our DFT code, 2 runs (82 atoms): 394 to 919 s each on 16 vCPUs (AMD EPYC, Intel Xeon)."]}